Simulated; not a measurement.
{"formula": "Ca2Pt3O8", "space_group": "R-3m", "property": "self-trapping of a carrier as a small polaron", "of": {"carrier": "hole"}, "method": {"name": "r²SCAN supercell at one k-point, searched from several distortions in PBEsol, with the carrier's self-interaction avoided by taking its energy from an orbital of the distorted, neutral cell and its forces from a run with a twentieth of it, and corrected for the cell's size", "program": "VASP 6.6.1, with our DFT code for the permittivities, and pydefect 0.10.1 for the correction", "known_error": "In 34 cases in oxides and halides, of which only three were free holes, it agreed with measurement on whether a carrier traps itself."}, "notes": ["The remaining notes are on the crystal's structure and ground state.", "In our tests on compounds of Rh, Ir, Pd, Pt or Au with oxygen or a halogen, the gap in r²SCAN was typically 30 to 50% narrower than HSE06's, which may itself be too wide."], "caution": "Some of these results are doubtful; see the notes after them.", "values": {"trapping_energy_eV": null}, "structure": {"cell": {"a": 6.223, "c": 15.366}, "sites": [["Ca", "6c", 0, 0, 0.3548], ["Pt", "9d", 0.5, 0, 0.5], ["O", "6c", 0, 0, 0.1045], ["O", "18h", 0.149, 0.851, 0.2377]], "relaxed_in": "r²SCAN", "starting_structure": "a measured one from the Crystallography Open Database"}, "ground_state": {"method": "r²SCAN", "program": "our DFT code", "energy_above_hull_meV_per_atom": 0, "magnetic_order": "none"}, "notes_on_the_results": {"notes": ["The supercell has 78 atoms, and its images lie 10.8 Å apart. In that cell, at one mean-value k-point, away from Γ, VASP relaxed six starting distortions with PBEsol, and then with r²SCAN the three lowest that stayed localised. In r²SCAN, at that k-point, the undistorted cell's highest filled orbital is 57% on Pt and 41% on O, counting only what lies within spheres about the atoms. The hole's level is the energy of the highest filled orbital of the distorted, neutral cell.", "The numbers below aren't settled, and the hole may not be trapped at all, since it is spread over many atoms, and bound only by the correction for the cell's size.", "The hole may trap itself, but gains only 0.05 eV over a free one at the valence-band top, which is within this method's error. Its level lies 0.30 eV above that edge, and the distortion costs 0.25 eV of that. In this small cell the hole is on the verge of spreading out, so these numbers are for the lowest-energy structure in which it stayed localised. The true polaron may be a little wider, with a slightly different energy, and its level's depth is less certain than usual.", "22% of its orbital is on one Pt, with 20% in all on three more Pt and 12% in all on two O nearby. The first Pt's 6 bonds to O, of 2.03 Å, shorten by between 0.00 and 0.04 Å.", "These energies already include pydefect's correction for the cell's small size, mostly for the ions' polarisation beyond it. It lowers the hole's energy by 0.14 eV and deepens its level by 0.28 eV, but those parts depend on the supercell, and only the totals belong to the crystal. The correction uses a high-frequency permittivity of 3.7 to 6.0 by axis, and a static permittivity of 7.4 to 9.5 by axis.", "Other starting structures left the hole on and around one Pt (one with 6 O neighbours) but with another distortion, 0.01 eV higher (too little to tell which is truly lower), or on and around one Pt (one with 6 O neighbours) but with yet another distortion, 0.01 eV higher (too little to tell which is truly lower). Spin–orbit coupling is left out, which on Pt could change the trapping energy by a tenth of an eV or more. Much of the valence-band top lies on Pt.", "Hopping barrier: not settled, since at a hop's midpoint the carrier spreads too far for this cell to show whether it is still bound.", "The remaining notes are on the crystal's structure and ground state.", "Learned potentials relaxed some other structures of this formula and put them higher, and DFT didn't calculate them, so one may still be lower."]}, "run_times": {"this_property": ["Our DFT code, r²SCAN single point (13 atoms, 4×4×4 k-mesh): 6 s on 4 vCPUs (AMD EPYC).", "Our DFT code, r²SCAN DFPT Γ-point phonons, permittivity and Born charges with their ground state (13 atoms, 108 k-points, further k-points of its own for the field's response): 32 s on 16 vCPUs (AMD EPYC).", "pydefect, finite-size charge corrections, 12 runs: 2 to 4 s each on 4 vCPUs (AMD EPYC), summing to 39 s."]}}